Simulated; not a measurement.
{"formula": "La2CuFeO6", "space_group": "P2_1/c", "property": "effective masses", "method": {"name": "r²SCAN+U without spin–orbit coupling or phonons, as the bare bands' conductivity masses, averaged over each edge's carriers at 300 K", "program": "The DFT code and BoltzTraP2 26.3.1", "known_error": "We have no test on magnets, whose masses depend strongly on the functional and the U."}, "notes": ["A carrier's mass is the harmonic mean over directions.", "The distance to the next band is the least at one k-point, among the states within 0.1 eV of the edge.", "A density-of-states mass is that of one band with both spins which would hold as many carriers.", "The moments are held in their order, which a real crystal may have lost at 300 K. Another order, even of nearly the same energy, can halve or double a heavy mass.", "These masses can depend strongly on the U, and with the same U two codes differed by a quarter in one of our tests. Real carriers in such a crystal may hop as small polarons, which are left out.", "Coordinates of k are in the reciprocal axes of the conventional cell.", "The remaining notes are on the crystal's structure and ground state.", "r²SCAN+U can choose the wrong magnetic order, or give one to a crystal that really has none."], "caution": "Some of these results are doubtful; see the notes after them.", "values": {"electron_mass_mₑ": 1.4, "electron_masses_by_direction_mₑ": {"along b": 1.1, "along a": 1.3, "normal to the ab plane": 2.0}, "electron_density_of_states_mass_mₑ": 1.7, "effective_density_of_conduction_states_at_300_K_per_cm3": 5.4e+19, "conduction_bottom_at": "near k = (0, 0, 0.14)", "distance_to_the_next_conduction_band_of_its_spin_eV": 0.0, "distance_to_the_conduction_bottom_of_the_other_spin_eV": 1.68, "hole_mass_mₑ": 0.63, "hole_masses_by_direction_mₑ": {"at 2° from a": 0.43, "along b": 0.48, "at 2° from the normal to the ab plane": 2.9}, "hole_density_of_states_mass_mₑ": 1.1, "effective_density_of_valence_states_at_300_K_per_cm3": 2.9e+19, "valence_top_at": "zone-boundary point k = (0.5, 0, −1)", "distance_to_the_next_valence_band_of_its_spin_eV": 0.0, "distance_to_the_valence_top_of_the_other_spin_eV": 0.29}, "structure": {"cell": {"a": 5.529, "b": 5.503, "c": 9.547, "beta": 125.41}, "sites": [["La", "4e", 0.255, 0.0243, 0.7496], ["Cu", "2a", 0, 0, 0], ["Fe", "2d", 0.5, 0, 0.5], ["O", "4e", 0.1823, 0.0092, 0.251], ["O", "4e", 0.2628, 0.7234, 0.0367], ["O", "4e", 0.3133, 0.2251, 0.0369]], "relaxed_in": "r²SCAN+U (U = 2.5 eV on Fe)", "starting_structure": "a guess, made by putting other elements into another crystal's structure, and relaxing or resizing it with learned potentials"}, "ground_state": {"method": "r²SCAN+U", "program": "dft", "energy_above_hull_meV_per_atom": 0, "magnetic_order": "ferrimagnetic"}, "notes_on_the_results": {"notes": ["Two bands of one spin meet at the valence top, to within 5 meV.", "HSE06 puts the conduction bottom at Γ, so the electrons' masses may differ from these.", "The gap of these bands, 0.60 eV, is well under HSE06's, 1.38, but HSE06 can overstate the gaps of such compounds, so either may be the nearer.", "The remaining notes are on the crystal's structure and ground state.", "The crystal has moments on Cu, which has no U, and in our tests on such compounds the gap in r²SCAN+U was typically a third of HSE06's."]}, "run_times": {"this_property": ["r²SCAN+U single point with band energies, 7 runs (20 atoms, 150 k-points, spin-polarised): from 19 s (bands at 1 k-point) to 62 s (bands at 293 k-points) on 16 vCPUs (AMD EPYC), summing to 5.3 min.", "BoltzTraP2, band interpolation and Boltzmann transport (20 atoms, 12 bands, 746 irreducible k-points): 32 s on 4 vCPUs (AMD EPYC).", "Together these used 86 vCPU-minutes."]}}